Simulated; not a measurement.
{"formula": "PtGeAs", "space_group": "Pbca", "property": "refractive index and optical absorption", "method": {"name": "r²SCAN with spin–orbit coupling, by independent particles, with the shift that would give HSE06's gap without the coupling, and without excitons, local fields or phonons", "program": "dft", "known_error": "In our tests it missed 15 measured gaps of compounds of Tl, Pb or Bi by 0.4 eV on average, mostly too low, and eight refractive indices were 4% too high."}, "notes": ["Each transition is smeared by 0.1 eV, which limits how well an onset is placed.", "The onsets share the error of HSE06's gap. In our tests on nine compounds of Pd, Pt or Ir without moments, none an oxide, fluoride or chloride, HSE06 missed the measured gap by 0.3 eV on average, either way."], "caution": "Some of these results are doubtful; see the notes after them.", "structure": {"cell": {"a": 6.209, "b": 6.229, "c": 11.161}, "sites": [["Pt", "8c", 0.004, 0.1143, 0.1171], ["Ge", "8c", 0.137, 0.2464, 0.4207], ["As", "8c", 0.1187, 0.0041, 0.6734]], "relaxed_in": "r²SCAN", "starting_structure": "a guess, made by putting other elements into another crystal's structure, and relaxing or resizing it with learned potentials"}, "values": {"refractive_index_at_long_wavelengths": 5.17, "electronic_permittivity": 26.8, "refractive_index_at_589_nm": 4.45, "refractive_index_at_589_nm_by_polarisation": {"along a": 4.43, "along b": 4.44, "along c": 4.48}, "birefringence_at_long_wavelengths": 0.47, "birefringence_at_589_nm": 0.05, "abbe_number": null, "onset_of_direct_absorption_at_1_per_μm_eV": 0.8, "onset_above_band_gap_eV": 0.44, "onset_of_direct_absorption_at_10_per_μm_eV": 1.05, "direct_absorption_at_589_nm_per_μm": 47, "efficiency_of_an_ideal_solar_cell_0.5_μm_thick_by_direct_absorption_percent": 6.7}, "ground_state": {"method": "r²SCAN", "program": "dft", "energy_above_hull_meV_per_atom": 0, "magnetic_order": "none"}, "notes_on_the_results": {"notes": ["Every transition is moved up by 0.21 eV, which without the coupling would make the least direct gap 0.37 eV, as in HSE06. The coupling narrows r²SCAN's least direct gap by 0.01 eV, to 0.16 eV, which the shift makes 0.37 eV. It leaves r²SCAN's band gap as it is, so the band gap is taken as the 0.36 eV in HSE06.", "Direct absorption that is under 1 per μm, but can still matter in a thick piece, begins at the least direct gap of 0.37 eV.", "Some polarisation reaches 1 per μm at 0.51 eV, and at 0.92 eV all of them do, a spread of 0.41 eV. By axis, it is first reached at 0.51 eV along a, 0.92 eV along b and 0.79 eV along c. In between, the strongest absorption falls back to 1.0 per μm, at 0.73 eV.", "Up to 7 eV, the mean ε₂, smoothed by 0.1 eV, has peaks of 22 at 1.9 eV and 25 at 3.2 eV.", "Light of 589 nm lies above the direct gap, so the index there is the real part of a complex one, which we haven't tested and which can change fast with the wavelength. The mean index doesn't rise from 656 nm to 486, where it is 4.85 and 4.43, so it has no Abbe number.", "Sunlight (AM1.5G) offers 67.5 mA/cm² above the band gap of 0.36 eV, of which a film 500 nm thick on a mirror, with no reflection at its front, absorbs 59.7. With only the radiative loss of a perfect absorber with that gap, a film's efficiency would be 6.7%. That is as uncertain as the absorption near the edge.", "Without the coupling, by the same functional and shift, absorption would reach 1 per μm at 0.79 eV, which is 0.43 eV above its band gap of 0.36 eV; the spread between polarisations would be 0.40 eV; at 589 nm the absorption would be 51 per μm and the index 4.48; a film's efficiency would be 6.7%.", "The shift exceeds the unshifted direct gap with the coupling, so the strength of the absorption near the edge is uncertain.", "The remaining notes are on the crystal's structure and ground state.", "The ground state's band edges weren't searched for again with spin–orbit coupling, so its gap with that may be too wide.", "In r²SCAN, a gap as narrow as this crystal's is often half the real one, or less."]}, "run_times": {"this_property": ["r²SCAN single point (24 atoms, 24 k-points): 37 s on 4 vCPUs (Intel Xeon).", "HSE06 single point with band energies, 3 runs (24 atoms, 54 k-points): from 99 s (bands at 5 k-points) to 1.9 min (bands at 10 k-points) on 32 vCPUs (Intel Xeon), summing to 5.2 min.", "r²SCAN+SOC single point with band energies (24 atoms, 36 k-points, with a search for the band edges over many further k-points): 39 s on 16 vCPUs (Intel Xeon).", "r²SCAN+SOC ground state and band symmetries (24 atoms, 4×4×4 k-mesh): 5.8 min on 16 vCPUs (AMD EPYC).", "r²SCAN+SOC single point with independent-particle optics (24 atoms, 96 k-points, 768-point k-mesh for the optics, 628 bands): 15 min on 16 vCPUs (AMD EPYC).", "r²SCAN single point with independent-particle optics (24 atoms, 96 k-points, 768-point k-mesh for the optics, 314 bands): 96 s on 16 vCPUs (AMD EPYC).", "r²SCAN single point with independent-particle optics (24 atoms, 72 k-points, 314 bands, k·p interpolation between the k-points): 9.1 min on 4 vCPUs (Intel Xeon).", "Together these used 9.6 vCPU-hours."]}}